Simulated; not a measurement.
{"formula": "C12H8Cl2FeO4S8", "space_group": "P-1", "property": "refractive index and optical absorption", "method": {"name": "r²SCAN+rVV10 by independent particles, moved to HSE06's gap, without excitons, local fields, phonons or spin–orbit coupling", "program": "dft", "known_error": "Our tests don't cover a spectrum that fails its checks."}, "notes": ["HSE06 can hold up moments and open a false gap in a compound that is really a metal, as many with one d electron or a mixed valence are.", "Coordinates of k are in the reciprocal axes of the conventional cell.", "The remaining notes are on the crystal's structure and ground state.", "Without a U, the gap in r²SCAN+rVV10 of a compound with moments on an open d shell can be several times too narrow.", "r²SCAN+rVV10 can choose the wrong magnetic order, or give one to a crystal that really has none."], "caution": "Some of these results are doubtful; see the notes after them.", "values": {"refractive_index_at_589_nm": null, "onset_of_direct_absorption_at_1_per_μm_eV": null}, "structure": {"cell": {"a": 8.871, "b": 11.316, "c": 11.31, "alpha": 111.87, "beta": 103.59, "gamma": 100.62}, "sites": [["Fe", "2i", 0.1761, 0.376, 0.3509], ["H", "2i", 0.0376, 0.6144, 0.1276], ["H", "2i", 0.1248, 0.6839, 0.306], ["H", "2i", 0.1327, 0.4923, 0.771], ["H", "2i", 0.1541, 0.3363, 0.6727], ["H", "2i", 0.1666, 0.0877, 0.4871], ["H", "2i", 0.2261, 0.1641, 0.6661], ["H", "2i", 0.426, 0.2624, 0.5784], ["H", "2i", 0.4619, 0.1064, 0.5068], ["C", "2i", 0.0221, 0.6722, 0.223], ["C", "2i", 0.0456, 0.568, 0.5068], ["C", "2i", 0.1347, 0.3943, 0.7661], ["C", "2i", 0.1421, 0.181, 0.8718], ["C", "2i", 0.2563, 0.1032, 0.5803], ["C", "2i", 0.2779, 0.2903, 0.9328], ["C", "2i", 0.3466, 0.129, 0.0319], ["C", "2i", 0.3967, 0.9695, 0.7079], ["C", "2i", 0.4213, 0.0709, 0.1071], ["C", "2i", 0.4245, 0.1695, 0.5871], ["C", "2i", 0.4687, 0.9206, 0.225], ["C", "2i", 0.4873, 0.4912, 0.5615], ["O", "2i", 0.0072, 0.6667, 0.5749], ["O", "2i", 0.1494, 0.569, 0.449], ["O", "2i", 0.3447, 0.4408, 0.5517], ["O", "2i", 0.3867, 0.4719, 0.3387], ["S", "2i", 0.0414, 0.8416, 0.244], ["S", "2i", 0.1514, 0.052, 0.9186], ["S", "2i", 0.2273, 0.9381, 0.5732], ["S", "2i", 0.3088, 0.4358, 0.911], ["S", "2i", 0.3221, 0.9168, 0.0905], ["S", "2i", 0.3913, 0.8475, 0.7672], ["S", "2i", 0.4241, 0.7778, 0.2502], ["S", "2i", 0.439, 0.2855, 0.0508], ["Cl", "2i", 0.0251, 0.3427, 0.1442], ["Cl", "2i", 0.2093, 0.1716, 0.3011]], "relaxed_in": "r²SCAN+rVV10", "starting_structure": "a measured one from the Crystallography Open Database"}, "ground_state": {"method": "r²SCAN+rVV10", "program": "dft", "energy_above_hull_meV_per_atom": 231, "magnetic_order": "antiferromagnetic"}, "notes_on_the_results": {"notes": ["The unshifted direct gap is under 0.15 eV. The dipoles grow as one over that gap, and a shift doesn't shrink them, so the absorption near the edge can be far too high. So none of the figures in these notes is given as a value.", "Optical spectrum by independent particles, in the DFT code with r²SCAN+rVV10, without excitons, local fields, phonons or spin–orbit coupling. Every transition is moved up by 0.52 eV, which makes the least direct gap 0.66 eV, as in HSE06. That is also its band gap, to within 0.02 eV.", "The transition across r²SCAN+rVV10's least direct gap, at the zone-boundary point k = (0.5, 0, −0.5), is weak: its Kane energy 2|p|²/m is 0.26 eV, as a mean over polarisations. No transition at that point up to 3.0 eV higher has a mean Kane energy of 1 eV. But absorption is strong just above that gap, from transitions at other k-points, so this one doesn't describe the edge, which is given no Kane energy.", "Averaged over polarisations, absorption reaches 1 per μm (10⁴ cm⁻¹) at 0.66 eV, which is 0.01 eV above the band gap of 0.65 eV, and 10 per μm at 0.70 eV. At 589 nm (2.10 eV) it is 0.10 per μm.", "Some polarisation reaches 1 per μm at 0.66 eV, and at 1.15 eV all of them do, a spread of 0.49 eV. The first polarisation lies at 16° from a and the last at 37° from a, 39° apart.", "Up to 8 eV, the mean ε₂, smoothed by 0.1 eV, has peaks of 9.2 at 0.8 eV, 5.2 at 1.6 eV, 2.1 at 4.0 eV and 3.0 at 5.1 eV.", "With the ions held, the mean permittivity is 7.30 in the static limit, for a long-wave index of 2.70 and a birefringence of 1.185. At 589 nm the mean refractive index is 1.68 (1.16 at 34° from b, 1.60 at 30° from c and 2.14 at 56° from b), with a birefringence of 0.980. That photon's energy lies above the direct gap, so the index there is the real part of a complex one, and can change fast with the wavelength. The mean index rises by 0.7774 from 656 to 486 nm, for an Abbe number of 0.9, which doesn't count, since the crystal absorbs at or near those wavelengths.", "Sunlight (AM1.5G) offers 61.1 mA/cm² above the band gap of 0.65 eV, of which a film 500 nm thick on a mirror, with no reflection at its front, absorbs 54.8. With only the radiative loss of a perfect absorber with that gap, the film's efficiency would be 18.8%.", "The shift exceeds the gap that it corrects, so the strength of the absorption near the edge is uncertain. In a magnet one shift for all transitions is crude, and those within an ion's own shell, which colour many such crystals, are missing. Local fields would lower the index and the absorption most for light polarised perpendicular to its chains."]}, "run_times": {"this_property": ["HSE06 single point with band energies, 3 runs (70 atoms, 8 k-points, spin-polarised): from 2.9 min (bands at 5 k-points) to 3.1 min (bands at 7 k-points) on 32 vCPUs (AMD EPYC), summing to 9.0 min.", "PBEsol+U single point, 2 runs (70 atoms, 8 k-points, spin-polarised): 14 to 17 s each on 16 vCPUs (AMD EPYC).", "PBEsol+U search for the lowest filling of the orbitals (70 atoms, 8 k-points, spin-polarised, light settings): 38 s on 16 vCPUs (AMD EPYC).", "r²SCAN+rVV10 single point with independent-particle optics (70 atoms, 48 k-points, 376 bands, k·p interpolation between the k-points, spin-polarised): 7.9 min on 16 vCPUs (AMD EPYC).", "r²SCAN+rVV10 single point with independent-particle optics (70 atoms, 48 k-points, 1 k-point for the optics, 90 empty bands, spin-polarised): 8.7 min on 16 vCPUs (AMD EPYC).", "Together these used 9.5 vCPU-hours."]}}